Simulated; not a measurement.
{"formula": "Rb3Ag2NiCl8", "space_group": "P-3m1", "property": "magnetic ground state among collinear orders", "method": {"name": "r²SCAN+U+rVV10 (U = 2.4 eV on Ni)", "program": "dft", "known_error": "On oxides and halides with a U in our tests, it told rightly whether a magnet has a net moment or is an antiferromagnet in 158 of 184, missed measured ordered moments by 0.3 μB on average, and gave an order to 10 of 11 that really have none. Its competing phases and elements may have used any of our builds. Put on one zero, their energies agreed within 0.13 meV per atom in nine of ten, but about one magnetic run in fifty ended in another state."}, "notes": ["The moments are spins alone, and a site's is that within a sphere whose radius is about 0.4 of its atom's shortest bond.", "A label such as Cl1 counts that element's sites, in the structure's order.", "The polarisation is averaged over about 0.1 eV."], "caution": "Some of these results are doubtful; see the notes after them.", "structure": {"cell": {"a": 6.855, "c": 9.479}, "sites": [["Rb", "1a", 0, 0, 0], ["Rb", "2d", "1/3", "2/3", 0.3831], ["Ag", "2d", "1/3", "2/3", 0.8083], ["Ni", "1b", 0, 0, 0.5], ["Cl", "2d", "1/3", "2/3", 0.0587], ["Cl", "6i", 0.1582, 0.8418, 0.6532]], "relaxed_in": "r²SCAN+U+rVV10 (U = 2.4 eV on Ni)", "starting_structure": "a calculated one from the Alexandria database"}, "values": {"magnetic_order": "ferromagnetic", "kind_of_order_is_decided_in_this_method": false, "net_moment_μB_per_formula_unit": 1.0, "magnetisation_T": 0.03, "site_moments_μB": {"Ag": -0.12, "Ni": 1.51, "Cl1": -0.03}, "spin_polarisation_at_fermi_level_percent": 100, "whole_band_gap_of_the_insulating_spin_eV": 2.44, "list_of_orders": [{"order": "parallel spins", "energy_meV_per_magnetic_atom": 0}, {"order": "spins opposed in none of the Ni–Ni pairs at 6.85 Å and all at 9.48 Å", "energy_meV_per_magnetic_atom": 1.9}, {"order": "spins opposed in 1/3 of the Ni–Ni pairs at 6.85 Å and none at 9.48 Å", "energy_meV_per_magnetic_atom": 40}, {"order": "spins opposed in 2/3 of the Ni–Ni pairs at 6.85 Å and all at 9.48 Å", "energy_meV_per_magnetic_atom": 80}]}, "ground_state": {"method": "r²SCAN+U+rVV10", "program": "dft", "energy_above_hull_meV_per_atom": 110}, "notes_on_the_results": {"notes": ["By their coarse meshes of k-points, the list's energies can be several meV off.", "The magnetic order is undecided, since the lowest states are too close to rank with confidence. One of them has opposed spins and no net moment, and the values are for another.", "This is the lowest state found from 12 collinear starts. The list's distances and energies, per Ni, are from rougher runs with fewer k-points, on the structure relaxed from parallel spins. With the full k-points, and relaxed only where that promised a gain, the best other state lies 0.9 meV per Ni higher. The list leaves out further states, from +81 up.", "The electrons with a U may settle in several states, and this is the lowest that a search found in this cell.", "The ground state's Fermi level lies about 0.2 eV below a gap of about 1.8 eV, with 1 hole between them for every 14 atoms. It is a half-metal, with its gap in the minority spin.", "The crystal comes out as a metal with its U, which suits insulators: a U favours moments, and an order of charges or orbitals that would open a gap can be missed."]}}